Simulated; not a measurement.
{"formula": "Sc2Mn12Si7", "space_group": "P-6", "property": "magnetic ground state among collinear orders", "method": {"name": "r²SCAN", "program": "dft", "known_error": "On metals of V to Ni other than oxides and halides in our tests, it told rightly whether a magnet has a net moment or is an antiferromagnet in 82 of 96, made strong magnets' net moments 14% too large on average, and gave moments to 13 of 22 that have no magnetic order. Its competing phases and elements may have used any of our builds. Put on one zero, their energies agreed within 0.13 meV per atom in nine of ten, but about one magnetic run in fifty ended in another state."}, "notes": ["The moments are spins alone, and a site's is that within a sphere whose radius is about 0.4 of its atom's shortest bond.", "A label such as Sc1 counts that element's sites, in the structure's order.", "Moments that are too large can reverse the polarisation's sign, as they do in iron.", "In our tests r²SCAN made most magnetic metals' net moments too large, a few by over half. A weak moment can be several times too large, and even a large one may not be real.", "r²SCAN's large moments on Mn made several metals' volumes over 5% too large in our tests."], "caution": "Some of these results are doubtful; see the notes after them.", "structure": {"cell": {"a": 9.75, "c": 3.596}, "sites": [["Sc", "1a", 0, 0, 0], ["Sc", "1d", "1/3", "2/3", 0.5], ["Mn", "3j", 0.1017, 0.3822, 0], ["Mn", "3j", 0.388, 0.2157, 0], ["Mn", "3k", 0.0502, 0.7653, 0.5], ["Mn", "3k", 0.5387, 0.1103, 0.5], ["Si", "1e", "2/3", "1/3", 0], ["Si", "3j", 0.0847, 0.618, 0], ["Si", "3k", 0.2438, 0.0394, 0.5]], "relaxed_in": "r²SCAN", "starting_structure": "a calculated one from the Alexandria database"}, "values": {"magnetic_order": "ferrimagnetic", "kind_of_order_is_decided_in_this_method": false, "net_moment_μB_per_formula_unit": 0.79, "magnetisation_T": 0.031, "site_moments_μB": {"Sc1": 0.18, "Sc2": 0.11, "Mn1": -2.95, "Mn2": 2.73, "Mn3": -2.87, "Mn4": 3.34, "Si1": -0.18, "Si2": 0.05}, "spin_polarisation_at_fermi_level_percent": -10, "list_of_orders": [{"order": "the ground state's order (spins opposed in all of the Mn2–Mn3 pairs at 2.63 Å, all of the Mn1–Mn2 pairs at 2.73 Å, none of the Mn2–Mn4 pairs at 2.81 Å and all of the Mn3–Mn4 pairs at 2.85 Å)", "energy_meV_per_magnetic_atom": -13.7}, {"order": "spins opposed in all of the Mn2–Mn3 pairs at 2.63 Å, 1/3 of the Mn1–Mn2 pairs at 2.73 Å, none of the Mn2–Mn4 pairs at 2.81 Å and all of the Mn3–Mn4 pairs at 2.85 Å", "energy_meV_per_magnetic_atom": -3.9}, {"order": "parallel spins", "energy_meV_per_magnetic_atom": 0}]}, "ground_state": {"method": "r²SCAN", "program": "dft", "energy_above_hull_meV_per_atom": 40}, "notes_on_the_results": {"notes": ["By their coarse meshes of k-points, the list's energies can be several meV off.", "The polarisation is averaged over about 0.1 eV, and is negative since it favours the minority spin.", "The magnetic order is undecided, since the lowest states are too close to rank with confidence. One of them has a net moment of 12.0 μB per formula unit, and the values are for another. Spins are opposed in all of the Mn2–Mn3 pairs at 2.63 Å and in none of the Mn1–Mn3 pairs at 2.65 Å.", "This is the lowest state found from 39 collinear starts. The list's distances and energies, per Mn, are from rougher runs with fewer k-points, on one structure close to the final one. With the two compared states relaxed and with the full k-points, this state lies 6.1 meV per Mn below parallel spins. The list leaves out further states, from +0.8 up.", "By our own fit to the orders' energies, the couplings compete. So a non-collinear order, which this search leaves out, is likely to be lower."]}}